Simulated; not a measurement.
{"formula": "PrAsSe", "space_group": "P4/nmm", "property": "Seebeck coefficient against doping and temperature", "of": {"carriers": "holes"}, "method": {"name": "Boltzmann equation at a constant relaxation time, on HSE06's bands without spin–orbit coupling, as our own script fitted them to its levels and r²SCAN's", "program": "Our DFT code and BoltzTraP2 26.3.1", "known_error": "In our tests on five undoped semimetals at 300 K, it had the wrong sign in two, and missed the measured coefficients by 8 to 79 μV/K, while it gave another, Fe₂VAl, a false gap of about 1 eV. In later tests with our DFT code on ScAs and WSi₂, whose bands overlap by over 1 eV, it had the right signs, and missed their small coefficients by up to 7 μV/K. Our only test on a doped crystal whose bands overlap by over 0.1 eV in r²SCAN was Cu₃SbSe₄, which is really a semiconductor, and there it missed measured coefficients by up to 370 μV/K. Those tests were with spin–orbit coupling."}, "notes": ["BoltzTraP2 interpolated the bands from 661 k-points that symmetry leaves distinct, and misses further points near the edges by about 20 meV.", "Each mass is that of one parabolic band with as many holes and the same conductivity or Seebeck coefficient. Those are of the holes alone, and count the undoped crystal's own among them.", "While one sign of carrier conducts, the coefficient depends on how the relaxation time changes with energy, and not on its length. The second set of values has scattering in proportion to the density of states, which in doped crystals missed measurements by more, nearly always falling short, and sometimes had the wrong sign. Among undoped semimetals it had the measured sign in CoSi, NbP, NbAs, TaAs and ScAs, but on r²SCAN's bands not in Fe₂VAl.", "Doping only moves the Fermi level in the static crystal's bands, which is crude at 10²¹ per cm³. Phonon drag and polarons are left out, and whether the crystal can be so doped or so heated isn't calculated.", "The remaining notes are on the crystal's structure and ground state.", "A real form can lie above another if it is made at high pressure or temperature. DFT can also misrank two forms, as r²SCAN puts rutile above anatase, and hcp Co above bcc.", "Pr is calculated as trivalent, with its 4f electrons held in the core, so their moment and levels are left out. Its PAW file is pslibrary's, regenerated with an added f projector that was set by agreement with VASP."], "caution": "Some of these results are doubtful; see the notes after them.", "structure": {"origin_choice": 2, "cell": {"a": 4.028, "c": 9.133}, "sites": [["Pr", "2c", 0.25, 0.25, 0.2781], ["As", "2a", 0.75, 0.25, 0], ["Se", "2c", 0.25, 0.25, 0.6247]], "relaxed_in": "r²SCAN", "starting_structure": "a calculated one from the Materials Project"}, "values": {"seebeck_coefficient_microvolt_per_K": null}, "ground_state": {"method": "r²SCAN", "program": "our DFT code", "energy_above_hull_meV_per_atom": 37, "magnetic_order_without_4f_moments": "none"}, "notes_on_the_results": {"notes": ["The interpolation misses further points near the edges by about 20 meV, which is more than our check allows. So the figures are only a guide, and aren't counted as this crystal's values.", "The bands are r²SCAN's, corrected by a fit to HSE06's own levels at 80 k-points. Near the edges the fit misses a point that is left out of it by about 16 meV, on average.", "The bands have an overlap of 0.32 eV, against an overlap of 0.30 eV in r²SCAN. A narrow gap or an overlap can change much with the method, and these results with it. The 4f electrons of Pr are held in the core. That leaves out their moments, which would scatter the carriers, and their levels, which may lie in the gap and trap them.", "Within 0.3 eV of their top, the valence bands have maxima at a point near k = (0.22, 0.19, 0.42) (4 valleys), at a point near k = (0.21, 0.2, 0.02) (4 valleys, 0.02 eV lower), at a point near k = (0.33, 0.1, 0.48) (8 valleys, 0.03 eV lower), at a point near k = (0.3, 0.13, 0.12) (16 valleys, 0.11 eV lower) and further off at other points. Here k is in the reciprocal axes of the conventional cell. Near the valence band's top the fit misses one of HSE06's own levels by 54 meV, so a valley there may be only the fit's, and the holes' masses and coefficients may be well off. Valleys with a barrier of under 15 meV between them count as one.", "These bands leave out spin–orbit coupling, which our DFT code can't give with the PAW files that we made to hold 4f in the core. It would change the coefficient wherever it splits or moves a band's edge. In VASP's r²SCAN, the bands have an overlap of 0.30 eV with it, and an overlap of 0.25 eV without.", "If the real crystal has a gap, even HSE06 may leave it too narrow or closed, since the structure was relaxed without one, which can move the bonds that set it.", "The undoped crystal's own electrons and holes change the coefficient by 10 μV/K or more up to 10²⁰ per cm³ at 300 K, up to 10²⁰ at 600 K and up to 10²¹ at 900 K, and the second set's often at heavier doping and lower temperature too. Those values hang on the overlap, and on giving electrons and holes the same relaxation time.", "The undoped values hang on the overlap, and the coefficient above all on the assumption that electrons and holes have the same relaxation time. At 300 and 900 K the two sets disagree even in its sign, so the bands alone don't settle it.", "The values without an axis are for grains of all orientations side by side. It can conduct under 5% as well along c as it does at best, so the coefficient there is of little use, and a few carriers of the other sign can set it.", "The highest power factor is sought among the dopings of 10¹⁷ to 10²¹ per cm³ that give the coefficient the carriers' own sign, and leave the Fermi level within 0.5 eV of the overlap. At 300, 600 and 900 K its coefficient is under 100 μV/K in size, so the carriers' own conduction of heat would leave a poor thermoelectric.", "The remaining notes are on the crystal's structure and ground state.", "The crystal lies 37 meV per atom above another structure of this formula, one built by analogy with a form of CeAsSe, in space group Pnma."]}, "run_times": {"this_property": ["Our DFT code, r²SCAN single point with band energies, 7 runs (6 atoms, 128 k-points): from 8 s (bands at 12 k-points) to 26 s (bands at 257 k-points) on 4 vCPUs (Intel Xeon), summing to 1.7 min.", "Our DFT code, r²SCAN single point with band energies (6 atoms, 128 k-points, bands at 275 k-points): 5 s on 16 vCPUs (AMD EPYC).", "Gaussian-process model of a hybrid's correction to the bands, 4 runs: 2 to 3 s each on 4 vCPUs (AMD EPYC), summing to 10 s.", "Our DFT code, HSE06 single point with band energies, 3 runs (6 atoms, 75 k-points, light settings): from 2.7 min (bands at 20 k-points) to 4.8 min (bands at 28 k-points) on 16 vCPUs (Intel Xeon), summing to 12 min.", "BoltzTraP2, band interpolation and Boltzmann transport (6 atoms, 6 bands, 661 irreducible k-points): 21 s on 4 vCPUs (AMD EPYC).", "BoltzTraP2, band interpolation and search for valleys (6 atoms, 6 bands, 661 irreducible k-points): 21 s on 4 vCPUs (AMD EPYC).", "Together these used 3.3 vCPU-hours."]}}